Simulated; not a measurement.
{"title": "On ScF₃(100) at its fivefold site, Si(CH₃)₃(NMe₂) hands one NMe₂ to one Sc atom, and leaves with one of the surface's halogen atoms", "sort": "barrier of a ligand exchange", "process": "A model of a step in thermal atomic layer etching. Materials and reagents are varied systematically, so this pair needn't be a known or workable etch.", "equation": "F* + Si(CH₃)₃(NMe₂) → NMe₂* + SiF(CH₃)₃", "notation": "A star marks what is bound to the surface. Each gas is the one written molecule, though some would condense or form dimers, as those of Al and Ga do strongly. NMe₂ is dimethylamide.", "surface": "ScF₃(100) at its fivefold site. The reacting atom is one of the top Sc atoms, chosen for its low coordination. It starts with 5 F as neighbours, of which no F is terminal. Only paths that hand the ligand to that atom were searched.", "series": [{"series": "On fluorides and fluorinated surfaces, Si(CH₃)₃(NMe₂) hands one NMe₂ to a metal atom, and leaves with one of the surface's halogen atoms", "what_changes": "the surface", "here": "ScF₃(100) at its fivefold site"}, {"series": "On ScF₃(100) at its fivefold site, a reagent hands one NMe₂ to one Sc atom, and leaves with one of the surface's halogen atoms", "what_changes": "the reagent", "here": "Si(CH₃)₃(NMe₂)"}, {"series": "On ScF₃(100) at its fivefold site, Si(CH₃)₃L hands one L to one Sc atom, and leaves with one of the surface's halogen atoms", "what_changes": "the ligand L", "here": "NMe₂"}], "method": {"slab": "The slab was cut from the crystal, at r²SCAN+rVV10's lattice, as a stoichiometric and nonpolar one whose ending the learned potential PET-MAD chose. Both its sides were relaxed in r²SCAN+rVV10 before its lowest atoms were held. For this record DFT relaxed all but the 35 held atoms of the slab's 120 (Sc₃₀F₉₀), in a periodic cell of 12.72 by 12.72 Å at 90° (1.62 nm²) that is 30 Å high.", "dft": "Plane-wave PAW DFT, with a cutoff of 570 eV (around which the plane waves fade out), the Γ point alone, Gaussian smearing of 0.02 eV and a dipole correction. Each gas is one molecule in a box, at the same cutoff. Structures were converged on r²SCAN+rVV10's own forces, to 0.03 eV/Å unless a doubt says otherwise, by our optimiser, in which a learned potential only chooses the next point. Each energy is then a single point with a search for lower electronic states, magnetic ones included. The values in HSE06-D3(BJ), rev-vdW-DF2, RPBE and ωB97M-V are such single points on r²SCAN+rVV10's structures, and not those methods' own minima or saddles. RPBE has no dispersion term, so can put a state that dispersion binds, as it does a large adsorbed molecule, far too high.", "search": "Paths were searched with the potential PET-MAD (PET-MAD-S 1.6, learned from r²SCAN without spin), with D3(BJ) added. From 16 choices of reacting atoms it relaxed 194 poses with the bonds half made, tried to climb from 32 of them to saddles, and drove the bonds from 20 other starts, and found 36 paths, repeats included. The choices were of these sorts: Si goes to a bridging F of the same Sc atom; Si goes to a terminal F that isn't bonded to that Sc atom. 5 of the lowest paths were then tried in DFT. The record gives one that runs downhill from the gas if there is one, and otherwise the lowest, preferring those without side reactions. Each saddle has a negative curvature in DFT, and was followed down on both sides. A lower path, or another reaction altogether, may exist. Any barrier between the gas and the path's start wasn't searched for in DFT. Where a path's products lie above its saddle, it was ranked mostly by their energy in the potential. The potential also searched for deeper bound states, from about 30 starts in which the ligand had already passed. By the potential, none was deep enough for its rise to the products to exceed the path's largest.", "zero_point_terms": "They are harmonic, from the vibrations of 15 atoms at and around the reacting bonds, with all the others held. None is given for a value whose free molecule isn't wholly among those atoms.", "warnings": "The optimiser's points go through the program's interface for dynamics, which can warn of a trajectory's energy whenever the search jumps to an unrelated structure. A real change of electronic state at a given structure shows against its single point, and is then listed as a doubt."}, "known_errors": ["This sort missed our check against the temperatures at which chlorosilanes begin to exchange Cl for F on fluoride powders, which tests only an order. Over 14 cases, the path's highest point over the free reagent in r²SCAN+rVV10 put 16 of 22 like pairs (73%) in the measured order, where the mark was 75% and chance gives 50%. No other reagent or sort of surface was tested. Si(CH₃)₄, which doesn't react, lay above SiCl₄ on 5 of the 5 fluorides that have both values, where the mark was 5 of 6. No single step's measured barrier was found.", "A search with twice the effort and another seed led DFT to a highest saddle or a product over 0.1 eV lower in 8 of 28 repeated cases (by up to 1.19 eV), and to another sort of outcome in 3. On bare oxides alone, it found a lower one in 4 of 7. A finer k-mesh changed 14 cases' energies by 0.003 eV on average (0.4% of their mean size), and by at most 0.01.", "Molecules and crystals passed our check of the changes between like cases, against measured or tabulated enthalpies, which include the vibrations that these energies lack. r²SCAN+rVV10's mean errors, with their shares of the enthalpies' mean size, were 0.17 eV (5%) for 19 sublimations of halides, 0.10 eV (9%) for 13 gaseous dimers and adducts, 0.31 eV (33%) for 9 gas reactions that each exchange two to four F for Cl (half of it from InF₃ alone) and 0.33 eV (35%) for 4 reactions that form gaseous acetylacetonates. In the first two groups its values mostly lie above the enthalpies. On r²SCAN+rVV10's structures the four shares were 4, 8, 50 and 52% in HSE06-D3(BJ); 11, 10, 39 and 46% in rev-vdW-DF2; 43, 42, 41 and 53% in RPBE; 4, 5, 35 and 24% in ωB97M-V.", "Energies are electronic ones, extrapolated to no smearing, with no zero-point, thermal or entropy terms and no spin–orbit coupling. They hold for this slab and coverage, and the slab's size wasn't varied for this case."], "doubts": ["Some of these results are doubtful; see the notes after them."], "reacting_bonds": {"site_and_mechanism": "Si goes to a terminal F that isn't bonded to that Sc atom", "bonds_to_form": ["N134–Sc23", "Si121–F112"], "bonds_to_break": ["Si121–N134"]}, "outcome": "One saddle was found on the path. The step's largest rise is from the adsorbed complex to the products apart.", "values": [{"quantity": "barrier", "definition": "The energy of the saddle less that of the adsorbed complex. The path itself starts 0.04 eV above the latter, and no barrier between those two was calculated.", "eV": {"r²SCAN+rVV10": 1.88, "HSE06-D3(BJ)": 1.95, "rev-vdW-DF2": 1.84, "RPBE": 1.95, "ωB97M-V": 1.94}, "agreement": "The slab's 4 methods with dispersion span 0.11 eV, or 6% of r²SCAN+rVV10's value.", "zero_point_term_to_add_eV": {"r²SCAN+rVV10": -0.03}}, {"quantity": "saddle's energy from the gas", "definition": "The energy of the saddle less that of the reactants apart. It's negative where the saddle lies below the gas's level.", "eV": {"r²SCAN+rVV10": 0.1, "HSE06-D3(BJ)": 0.29, "rev-vdW-DF2": 0.44, "RPBE": 2.06, "ωB97M-V": 0.14}, "agreement": "The slab's 4 methods with dispersion agree on the sign, and span 0.34 eV. RPBE, without dispersion, has the same sign as r²SCAN+rVV10."}, {"quantity": "reverse barrier", "definition": "The energy of the saddle less that of the path's end.", "eV": {"r²SCAN+rVV10": 0.63, "HSE06-D3(BJ)": 0.74, "rev-vdW-DF2": 0.73, "RPBE": 1.3, "ωB97M-V": 0.58}, "agreement": "The slab's 4 methods with dispersion span 0.16 eV, or 25% of r²SCAN+rVV10's value.", "zero_point_term_to_add_eV": {"r²SCAN+rVV10": -0.03}}, {"quantity": "largest rise", "definition": "Each method's own largest rise from one state to a later one, between the reactants and the products, among the states that it calculated. In r²SCAN+rVV10 it's from the adsorbed complex to the products apart.", "eV": {"r²SCAN+rVV10": 2.52, "HSE06-D3(BJ)": 2.46, "rev-vdW-DF2": 2.17, "RPBE": 2.06, "ωB97M-V": 2.67}, "agreement": "The slab's 4 methods with dispersion span 0.50 eV, or 20% of r²SCAN+rVV10's value."}, {"quantity": "adsorption energy", "definition": "The energy of the adsorbed complex less that of the reactants apart. It's negative where the gas binds, before it reacts. Only places near the reacting sites were searched.", "eV": {"r²SCAN+rVV10": -1.77, "HSE06-D3(BJ)": -1.66, "rev-vdW-DF2": -1.4, "RPBE": 0.11, "ωB97M-V": -1.8}, "agreement": "The slab's 4 methods with dispersion agree on the sign, and span 0.40 eV, or 23% of r²SCAN+rVV10's value. RPBE, without dispersion, has the opposite sign to r²SCAN+rVV10."}, {"quantity": "reaction energy", "definition": "The energy of the products apart less that of the reactants apart. It's negative where the step releases energy. The surface after was relaxed from this path's end, and may not be in its lowest form.", "eV": {"r²SCAN+rVV10": 0.75, "HSE06-D3(BJ)": 0.8, "rev-vdW-DF2": 0.77, "RPBE": 0.93, "ωB97M-V": 0.87}, "agreement": "The slab's 4 methods with dispersion agree on the sign, and span 0.12 eV, or 16% of r²SCAN+rVV10's value. RPBE, without dispersion, has the same sign as r²SCAN+rVV10."}, {"quantity": "reaction energy before anything leaves", "definition": "The energy of the path's end less that of the reactants apart.", "eV": {"r²SCAN+rVV10": -0.52, "HSE06-D3(BJ)": -0.45, "rev-vdW-DF2": -0.29, "RPBE": 0.76, "ωB97M-V": -0.44}, "agreement": "The slab's 4 methods with dispersion agree on the sign, and span 0.23 eV, or 44% of r²SCAN+rVV10's value. RPBE, without dispersion, has the opposite sign to r²SCAN+rVV10."}, {"quantity": "desorption energy of what leaves", "definition": "The energy of the products apart less that of the path's end. It includes the surface's relaxation afterwards, and no barrier to it was searched for.", "eV": {"r²SCAN+rVV10": 1.27, "HSE06-D3(BJ)": 1.25, "rev-vdW-DF2": 1.05, "RPBE": 0.18, "ωB97M-V": 1.31}, "agreement": "The slab's 4 methods with dispersion agree on the sign, and span 0.26 eV, or 20% of r²SCAN+rVV10's value. RPBE, without dispersion, has the same sign as r²SCAN+rVV10."}, {"quantity": "reaction energy once the surface has settled", "definition": "The same equation's energy, with the surface after in the lowest form that a separate search found for the ligand on that atom. It was relaxed by DFT, at a cutoff of 570 eV throughout, and no path to it was calculated. This record's doubts don't cover that form.", "eV": {"r²SCAN+rVV10": -0.01, "rev-vdW-DF2": 0.14, "RPBE": 0.54, "HSE06-D3(BJ)": 0.14, "ωB97M-V": -0.01}, "agreement": "The slab's 4 methods with dispersion lie on both sides of zero, and span 0.15 eV."}], "notes": ["No rate is given, since the barrier or the vibrations that were calculated don't support one."], "states": {"about": "All of these are r²SCAN+rVV10's, unless a key names another method. An atom's number is its place in the cell, and a bonded neighbour is any atom within about 1.3 times the sum of the covalent radii, which at a saddle can be a mere contact. Energies count from the surface before the step, with any arriving gas far away. An imaginary wavenumber is from DFT's curvature along a direction that the optimiser's model gave, so its size is a lower limit. A slab's gap and edges are those of the whole thin slab at its k-points, surface states and underside included, so they aren't the material's own. Where a molecule has no bound empty level, its LUMO is a state of its box. The dipole is the whole cell's, and is positive where its positive end is on top.", "in_order": [{"state": "the surface before the step", "is": "a minimum", "bonded_neighbours_Å": {"Sc23": "F70 1.92, F97 1.98, F98 1.99, F99 1.99, F92 1.99", "F112": "Sc24 1.83"}, "bader_charges_e": {"Sc23": 2.27, "F112": -0.69}, "gap_eV": {"r²SCAN+rVV10": 5.96, "HSE06-D3(BJ)": 7.66}, "band_edges_from_the_vacuum_eV": {"r²SCAN+rVV10": {"highest_filled": -10.08, "lowest_empty": -4.12}, "HSE06-D3(BJ)": {"highest_filled": -11.18, "lowest_empty": -3.52}}, "dipole_e_Å": 0.01}, {"state": "the arriving gas", "is": "a molecule of SiC₅H₁₅N", "lengths_Å": {"Si121–N134": 1.74}, "bonded_neighbours_Å": {"Si121": "N134 1.74, C130 1.87, C126 1.87, C122 1.88", "N134": "C136 1.45, C135 1.45, Si121 1.74"}, "bader_charges_e": {"Si121": 3.02, "N134": -1.51}, "homo_lumo_gap_eV": {"r²SCAN+rVV10": 4.76, "HSE06-D3(BJ)": 5.12}}, {"state": "the adsorbed complex", "is": "a minimum off the path, the lowest that was found with the gas whole, which may lie at another site", "energy_eV": -1.77, "lengths_Å": {"Si121–N134": 1.82, "N134–Sc23": 2.34, "C135–Sc23": 3.12}, "bonded_neighbours_Å": {"Sc23": "F97 2.01, F99 2.02, F98 2.03, F92 2.03, F70 2.04, N134 2.34", "Si121": "N134 1.82, C126 1.86, C130 1.86, C122 1.87", "N134": "C135 1.49, C136 1.49, Si121 1.82, Sc23 2.34", "C135": "H137 1.09, H139 1.09, H138 1.09, N134 1.49"}, "bader_charges_e": {"Sc23": 2.26, "Si121": 2.98, "N134": -1.48, "C135": 0.3, "sum over the atoms from the gas": 0.14}, "gap_eV": {"r²SCAN+rVV10": 3.95, "HSE06-D3(BJ)": 5.26}, "dipole_e_Å": 0.75}, {"state": "the path's start", "is": "a minimum", "energy_eV": -1.74, "lengths_Å": {"N134–Sc23": 2.35, "Si121–F112": 3.54, "Si121–N134": 1.82}}, {"state": "the saddle", "is": "a saddle", "energy_eV": 0.1, "lengths_Å": {"N134–Sc23": 2.1, "Si121–F112": 1.83, "Si121–N134": 2.74}, "angles_deg": {"Si121–N134–Sc23": 101, "N134–Si121–F112": 135}, "imaginary_wavenumber_per_cm": 131, "bonded_neighbours_Å": {"Sc23": "F97 2.03, F98 2.04, F92 2.05, F99 2.12, F70 2.17, N134 2.10", "F112": "Si121 1.83, Sc24 2.06", "Si121": "F112 1.83, C126 1.86, C130 1.86, C122 1.86", "N134": "C136 1.47, C135 1.47, Sc23 2.10"}, "bader_charges_e": {"Sc23": 2.2, "F112": -0.84, "Si121": 2.92, "N134": -1.21}, "gap_eV": {"r²SCAN+rVV10": 2.01, "HSE06-D3(BJ)": 3.19}, "dipole_e_Å": 0.74}, {"state": "the path's end", "is": "a minimum", "energy_eV": -0.52, "lengths_Å": {"N134–Sc23": 2.0, "Si121–F112": 1.7, "Si121–N134": 4.35}, "bonded_neighbours_Å": {"Sc23": "N134 2.00, F98 2.05, F92 2.06, F97 2.07, F99 2.16, F70 2.18", "F112": "Si121 1.70, Sc24 2.11", "Si121": "F112 1.70, C126 1.84, C122 1.85, C130 1.85", "N134": "C136 1.45, C135 1.45, Sc23 2.00"}, "bader_charges_e": {"Sc23": 2.16, "F112": -0.86, "Si121": 3.03, "N134": -1.23}, "gap_eV": {"r²SCAN+rVV10": 1.58, "HSE06-D3(BJ)": 2.77}, "dipole_e_Å": 1.08}, {"state": "the surface after the step", "is": "a minimum", "lengths_Å": {"N134–Sc23": 1.97}, "bonded_neighbours_Å": {"Sc23": "N134 1.97, F97 2.05, F98 2.06, F92 2.07, F70 2.16, F99 2.16", "N134": "C136 1.44, C135 1.45, Sc23 1.97"}, "bader_charges_e": {"Sc23": 2.15, "N134": -1.23}, "gap_eV": {"r²SCAN+rVV10": 1.24, "HSE06-D3(BJ)": 2.4}, "band_edges_from_the_vacuum_eV": {"r²SCAN+rVV10": {"highest_filled": -5.1, "lowest_empty": -3.86}, "HSE06-D3(BJ)": {"highest_filled": -5.69, "lowest_empty": -3.29}}, "dipole_e_Å": 0.39}, {"state": "the leaving gas", "is": "a molecule of SiC₃H₉F", "lengths_Å": {"Si121–F112": 1.61}, "bonded_neighbours_Å": {"F112": "Si121 1.61", "Si121": "F112 1.61, C130 1.86, C126 1.86, C122 1.86"}, "bader_charges_e": {"F112": -0.88, "Si121": 3.06}, "homo_lumo_gap_eV": {"r²SCAN+rVV10": 7.3, "HSE06-D3(BJ)": 7.62}}]}, "structures": {"about": "Positions in Å of the reacting groups and the atoms that hold them, with the vacuum along +z. The minima and saddles are r²SCAN+rVV10's. The slab is periodic in its plane, so two bonded atoms may be printed a cell apart.", "the path's start": "Sc23 8.91 1.29 16.16; Sc24 7.64 -2.58 16.33; F70 8.86 1.27 14.11; F92 10.81 0.61 16.17; F97 9.54 3.20 16.05; F98 6.98 1.86 16.22; F99 8.29 -0.64 16.27; F112 7.48 -2.86 18.15; Si121 8.53 0.23 19.52; C122 8.67 0.72 21.31; H123 8.38 -0.14 21.92; H124 9.69 0.99 21.60; H125 8.00 1.54 21.58; C126 9.75 -1.13 19.17; H127 10.71 -0.92 19.64; H128 9.36 -2.07 19.58; H129 9.93 -1.28 18.11; C130 6.74 -0.14 19.14; H131 6.09 0.62 19.58; H132 6.53 -0.18 18.07; H133 6.48 -1.11 19.56; N134 9.00 1.65 18.47; C135 10.40 2.04 18.80; C136 8.11 2.80 18.79; H137 11.07 1.18 18.74; H138 10.45 2.46 19.80; H139 10.76 2.81 18.11; H140 7.07 2.50 18.74; H141 8.33 3.18 19.79; H142 8.28 3.61 18.09", "the saddle": "Sc23 8.90 1.29 16.27; Sc24 7.64 -2.61 16.24; F70 8.86 1.31 14.10; F92 10.82 0.58 16.12; F97 9.54 3.21 16.06; F98 6.95 1.86 16.16; F99 8.26 -0.73 16.13; F112 7.65 -2.51 18.29; Si121 8.14 -0.97 19.15; C122 8.02 -1.30 20.98; H123 7.66 -2.32 21.14; H124 8.99 -1.22 21.49; H125 7.31 -0.63 21.48; C126 9.92 -1.31 18.71; H127 10.59 -0.71 19.32; H128 10.09 -2.36 18.97; H129 10.18 -1.16 17.67; C130 6.51 -0.21 18.69; H131 6.30 0.67 19.29; H132 6.41 0.06 17.64; H133 5.76 -0.96 18.93; N134 8.96 1.52 18.35; C135 10.28 1.79 18.93; C136 8.04 2.50 18.95; H137 11.05 1.16 18.51; H138 10.28 1.63 20.02; H139 10.56 2.84 18.78; H140 7.04 2.43 18.54; H141 7.96 2.36 20.04; H142 8.41 3.52 18.80", "the path's end": "Sc23 8.96 1.35 16.23; Sc24 7.67 -2.55 16.21; F70 8.79 1.19 14.06; F92 10.84 0.54 16.03; F97 9.64 3.23 15.71; F98 6.97 1.87 16.20; F99 8.25 -0.69 16.32; F112 7.53 -2.68 18.31; Si121 7.29 -1.82 19.75; C122 6.81 -3.14 20.95; H123 5.94 -3.70 20.61; H124 7.63 -3.85 21.12; H125 6.55 -2.70 21.92; C126 8.92 -1.04 20.05; H127 8.93 -0.50 21.00; H128 9.71 -1.80 20.10; H129 9.16 -0.32 19.26; C130 5.91 -0.68 19.32; H131 5.74 0.07 20.11; H132 6.13 -0.12 18.41; H133 4.97 -1.22 19.19; N134 9.15 1.77 18.18; C135 10.45 2.05 18.77; C136 8.11 2.22 19.08; H137 11.26 1.88 18.06; H138 10.66 1.41 19.64; H139 10.51 3.09 19.11; H140 7.12 2.03 18.68; H141 8.18 1.72 20.06; H142 8.20 3.30 19.28"}, "notes_on_the_results": {"doubts": ["This path leaves the surface 0.76 eV above its lowest form, so its reaction energy, and any rise to its products, overstate what the exchange has to cost."]}, "run_times": ["search for a molecule's low forms with the learned potential OrbMol-v2, 2 runs (14 to 22 atoms): 22 to 108 s each on 8 vCPUs (AMD EPYC).", "search for the step's paths with the learned potential PET-MAD and D3(BJ) (142 atoms): 3,559 s on 16 vCPUs (Intel Xeon).", "r²SCAN+rVV10 relaxation, with the learned potential PET-MAD choosing the steps, 10 runs (120 to 142 atoms): 62 to 402 s each on 16 vCPUs (AMD EPYC, Intel Xeon).", "r²SCAN+rVV10 single point, with a search for lower electronic states, 13 runs (120 to 142 atoms): 87 to 644 s each on 16 vCPUs (AMD EPYC, AMD EPYC 9755, Intel Xeon, Intel Xeon 6975P-C, Intel Xeon Platinum 8488C).", "r²SCAN+rVV10 relaxation of a molecule in the DFT code, with the learned potential PET-MAD choosing the steps, 3 runs (14 to 22 atoms): 24 to 84 s each on 8 vCPUs (AMD EPYC, Intel Xeon).", "r²SCAN+rVV10 single point of a molecule in the DFT code, with a search for lower electronic states, 5 runs (14 to 22 atoms): 28 to 99 s each on 8 vCPUs (AMD EPYC, Intel Xeon).", "r²SCAN+rVV10 search for saddles and their ends in the DFT code, with the learned potential PET-MAD choosing the steps (142 atoms): 2,246 s on 16 vCPUs (Intel Xeon).", "rev-vdW-DF2 single point of a molecule in the DFT code, with a search for lower electronic states, 4 runs (14 to 22 atoms): 25 to 68 s each on 8 vCPUs (AMD EPYC, AMD EPYC 9755).", "RPBE single point of a molecule in the DFT code, with a search for lower electronic states, 4 runs (14 to 22 atoms): 15 to 38 s each on 8 vCPUs (AMD EPYC, AMD EPYC 9755).", "HSE06-D3(BJ) single point of a molecule in the DFT code, with a search for lower electronic states, 2 runs (22 atoms): 17 to 21 s each on one H200.", "ωB97M-V single point of a molecule in the DFT code, with a search for lower electronic states, 3 runs (14 to 22 atoms): 18 to 19 s each on one H200.", "HSE06-D3(BJ) single point of a molecule in the DFT code, with a search for lower electronic states, 2 runs (14 atoms): 35 to 38 s each on 8 vCPUs (AMD EPYC, AMD EPYC 9755).", "ωB97M-V single point of a molecule in the DFT code, with a search for lower electronic states (14 atoms): 78 s on 8 vCPUs (AMD EPYC).", "rev-vdW-DF2 single point, with a search for lower electronic states, 3 runs (120 to 128 atoms): 55 to 255 s each on 16 vCPUs (AMD EPYC, Intel Xeon).", "RPBE single point, with a search for lower electronic states, 3 runs (120 to 128 atoms): 38 to 183 s each on 16 vCPUs (AMD EPYC, Intel Xeon).", "HSE06-D3(BJ) single point, with a search for lower electronic states (120 atoms): 1,115 s on 16 vCPUs (Intel Xeon).", "ωB97M-V single point, with a search for lower electronic states (120 atoms): 3,091 s on 16 vCPUs (Intel Xeon).", "rev-vdW-DF2 single points on 4 structures in the DFT code, with a search for lower electronic states (142 atoms): 305 s on 16 vCPUs (AMD EPYC).", "RPBE single points on 4 structures in the DFT code, with a search for lower electronic states (142 atoms): 387 s on 16 vCPUs (AMD EPYC 9755).", "HSE06-D3(BJ) single points on 4 structures in the DFT code, with a search for lower electronic states (142 atoms): 84 s on one H100.", "ωB97M-V single points on 4 structures in the DFT code, with a search for lower electronic states (142 atoms): 233 s on one H100.", "r²SCAN+rVV10 force constants by finite differences in the DFT code, 5 runs (120 to 142 atoms): 833 to 1,405 s each on 16 vCPUs (AMD EPYC, Intel Xeon 6975P-C).", "r²SCAN+rVV10 force constants by finite differences in the DFT code, 2 runs (14 to 22 atoms): 205 to 302 s each on 8 vCPUs (AMD EPYC, AMD EPYC 9755).", "search for bound states with the learned potential PET-MAD and D3(BJ) (142 atoms): 509 s on 16 vCPUs (AMD EPYC).", "HSE06-D3(BJ) single point, with a search for lower electronic states, 2 runs (120 to 128 atoms): 24 to 26 s each on one H100.", "ωB97M-V single point, with a search for lower electronic states (120 atoms): 54 s on one H200.", "search for low forms with the learned potential PET-MAD and D3(BJ) (128 atoms): 1,467 s on 16 vCPUs (Intel Xeon).", "ωB97M-V single point, with a search for lower electronic states (128 atoms): 60 s on one H100.", "r²SCAN+rVV10 relaxation of a molecule in the DFT code, with the learned potential OrbMol-v2 choosing the steps, 2 runs (14 to 22 atoms): 19 to 61 s each on 16 vCPUs (AMD EPYC).", "a run of the DFT code that needed more memory (14 atoms): 55 s on 8 vCPUs (AMD EPYC)."]}